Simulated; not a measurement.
{"material": "amorphous SiO₂/largely crystalline HfO₂ with an oxide layer of 75% Ce and 25% Tc", "family": "dipole layers between amorphous silica and largely crystalline hafnia", "design": {"dopant": "Ce", "codopant": "Tc", "share": 25}, "added_cations_1e14_per_cm2": {"Ce": 5.44, "Tc": 1.81}, "method": "Learned potentials made this structure. NEP89 quenched the two films, and PET-MAD relaxed them, and then, with every mass set to 25 u, melted the middle of the stack at 5000 K, held it at 3200 K for 4.5 ps, cooled it to 1400 K in 9 ps and then to 100 K, and relaxed it. r²SCAN at 500 eV (PAW, Γ point, dipole correction) then relaxed it for up to 12 steps, towards 0.12 eV/Å. Atoms tagged 0 stayed where the potentials put them, and those tagged 2 moved as one body. The undoped stacks' and crystalline oxides' values were calculated beforehand in the DFT code, with the same PAW files. A threshold shift is the vacuum step of a blank, which is the same stack with a layer of HfO₂, less this stack's. In trials with Tc alone, no chain of bonds joined the silica to the hafnia in 8 of 11 cells. The shift of such a cell is that of two separate faces with the oxide between them, and not of a bonded gate stack.", "check_against_measurements": "This method missed its check: for six elements, differences between mean shifts were 0.32 V off, where 0.25 was allowed and predicting no change gives 0.44. That supports a large change's direction, and not its size. The other quantities are unchecked. No measured shift was compared for Ce. No measured shift was compared for Tc.", "limits": "There is no silicon channel, gate metal or fixed charge, and the layer was put at the interface by hand. The potentials have no explicit long-range electrostatics. PET-MAD's energies favour large dipoles more than r²SCAN's do, so it probably exaggerates differences between layers. The slab's free faces can set its gap. The melt's height is fixed by an assumed volume for each oxide, which the added thickness mostly repeats.", "note": "This is one small glass. Its step scatters from glass to glass by 0.6 to 1.2 V, depending on the layer, so only the mean of many is a prediction. A state's shares are as the DFT code divides it among the atoms, and another division would give other shares.", "zero_of_the_shifts": "The blank only adds HfO₂ to HfO₂, which should shift nothing, yet its vacuum step lies 0.26 ± 0.05 V from that of the stack with no layer, for an unknown cause. So the zero of these shifts is unsure by about that much, and those from the blank were mostly more negative than the measured ones.", "threshold_shift_of_all_cells_V": {"mean": -0.52, "standard_error": 0.061, "cells": 114, "mean_from_the_stack_with_no_layer": -0.253}, "r2SCAN": {"vacuum_step_hafnia_less_silica_eV": -1.34, "slab_gap_eV": 1.388, "highest_filled_state_shares": {"O": 0.91, "Si": 0.02, "Hf": 0.0, "Tc": 0.0, "Ce": 0.06}, "lowest_empty_state_shares": {"O": 0.05, "Si": 0.0, "Hf": 0.0, "Tc": 0.01, "Ce": 0.94}, "threshold_shift_V": -0.249, "largest_force_left_eV_per_angstrom": 0.593, "dopants": {"Ce": {"effective_coordination_number": 4.82, "oxygen_bond_angstrom": 2.231, "share_of_its_oxygens_on_Si": 0.36, "share_of_its_oxygens_on_Hf": 0.4}, "Tc": {"effective_coordination_number": 3.92, "oxygen_bond_angstrom": 1.707, "share_of_its_oxygens_on_Si": 0.0, "share_of_its_oxygens_on_Hf": 0.25}}, "Si_O_Si_bridges": 43, "oxygens_on_one_Si": 10, "O_O_bonds": 0}, "structure_from_the_learned_potentials": {"cell_angstrom": [10.5, 10.5, 30.0], "elements": "O Si O O Si O O O O O O O Si Si O O Si Si O O Si O O O O O O Si Si O Si Si O Si Si Si O Si O O O Si Si O O O O O Si Si O O Si Si O O O O O O Si O O O O Si O O O O Si O O O O Hf O O Hf O O O O O O O Hf O O O O O O Hf O O O O Hf O O O Hf Hf O O Hf Hf O O O O O O O O Hf O Hf O Hf Hf O Hf O Hf O Hf O Hf Hf O Hf O O Hf O Hf Hf O O Hf O Hf O O O O O Tc O O O Ce Tc O O O O O Ce Ce Ce O O O O Ce O O Ce", "tags": "111010100010011100000100100111111011000101011111000100100001010010110010122222112211112221212122112212111122211111121222122221212111212122211211111111111111111111111111111", "positions_angstrom": [[4.958, 4.608, 9.968], [2.028, 8.297, 11.943], [0.066, 3.256, 12.016], [10.174, 3.996, 5.103], [1.158, 6.002, 13.353], [6.128, 1.006, 5.581], [5.373, 1.526, 9.808], [4.032, 7.667, 8.205], [0.287, 7.834, 7.419], [8.171, 8.088, 7.769], [6.226, 4.845, 14.486], [9.475, 1.37, 5.494], [5.433, 10.312, 6.476], [3.464, 4.152, 9.409], [9.816, 8.444, 9.744], [9.045, 10.16, 11.533], [9.619, 8.668, 8.169], [2.504, 10.096, 6.737], [2.319, 4.42, 5.482], [2.261, 8.677, 5.935], [0.765, 8.012, 5.875], [7.044, 6.964, 9.861], [1.303, 0.606, 6.364], [10.314, 9.224, 5.264], [8.437, 7.629, 11.927], [5.412, 8.695, 6.158], [7.575, 3.194, 5.405], [5.315, 4.62, 11.552], [3.175, 0.474, 13.245], [4.047, 4.681, 12.553], [5.033, 0.409, 10.9], [7.878, 0.751, 11.371], [10.245, 4.266, 9.71], [4.936, 7.294, 6.9], [7.554, 6.437, 11.298], [9.954, 4.565, 11.286], [6.409, 2.52, 7.708], [6.594, 1.3, 8.769], [6.242, 6.45, 7.348], [3.059, 2.644, 9.909], [8.523, 5.543, 8.327], [9.543, 8.669, 11.325], [10.264, 0.127, 6.148], [7.892, 1.182, 9.745], [6.195, 3.374, 11.986], [1.688, 4.508, 13.765], [4.047, 1.102, 11.996], [6.428, 0.007, 11.632], [9.132, 2.937, 5.812], [0.816, 5.0, 5.736], [6.099, 10.469, 7.958], [2.43, 8.094, 10.382], [6.217, 2.586, 6.082], [9.75, 4.507, 8.201], [2.394, 6.987, 12.861], [9.269, 3.171, 7.416], [0.504, 5.069, 7.334], [4.152, 6.164, 6.024], [0.719, 6.55, 5.171], [4.449, 9.586, 10.168], [3.755, 4.588, 6.254], [2.406, 4.927, 10.356], [2.544, 9.824, 8.329], [3.454, 4.271, 7.818], [0.44, 8.526, 12.1], [7.463, 6.754, 8.34], [6.119, 6.05, 11.975], [2.002, 1.584, 13.387], [3.888, 0.28, 6.334], [4.923, 3.544, 5.756], [3.386, 8.77, 9.256], [9.679, 10.195, 7.611], [6.205, 0.922, 17.733], [2.637, 2.449, 22.877], [10.411, 2.441, 23.071], [4.041, 7.69, 23.367], [2.669, 0.692, 24.828], [7.921, 0.693, 24.828], [10.436, 3.548, 18.241], [0.57, 6.552, 14.753], [10.405, 5.937, 23.076], [7.915, 4.192, 24.842], [0.94, 6.863, 20.705], [3.319, 5.766, 18.801], [5.681, 3.972, 17.223], [3.434, 6.494, 15.933], [9.288, 4.188, 23.367], [2.665, 4.189, 24.837], [0.23, 0.686, 24.886], [8.975, 4.025, 14.125], [2.628, 5.935, 22.88], [6.812, 1.964, 15.253], [7.878, 5.935, 22.881], [7.093, 2.617, 17.145], [7.888, 2.451, 22.881], [10.411, 9.436, 23.068], [3.904, 0.657, 21.225], [3.615, 7.693, 21.057], [1.378, 2.44, 24.459], [7.918, 7.688, 24.832], [1.326, 4.189, 20.373], [5.476, 7.695, 24.897], [7.215, 3.185, 13.689], [0.076, 0.548, 19.609], [10.219, 0.633, 14.727], [1.038, 4.236, 16.663], [4.041, 4.192, 23.366], [6.63, 2.443, 24.464], [5.157, 9.44, 23.075], [1.811, 1.561, 16.123], [9.164, 0.588, 21.216], [9.08, 4.163, 21.26], [8.829, 7.728, 21.129], [3.878, 4.184, 21.151], [6.137, 9.094, 19.863], [0.226, 7.689, 24.892], [5.009, 4.272, 19.041], [5.481, 0.692, 24.889], [9.293, 7.686, 23.364], [5.474, 4.192, 24.895], [7.773, 9.498, 20.841], [4.047, 0.694, 23.363], [2.666, 7.688, 24.834], [6.625, 5.941, 24.467], [5.162, 2.444, 23.074], [7.985, 2.458, 20.744], [5.154, 5.943, 23.08], [2.569, 9.53, 20.74], [2.635, 9.439, 22.878], [2.59, 5.815, 20.718], [9.736, 5.976, 20.576], [6.707, 3.225, 19.462], [1.377, 9.436, 24.459], [8.147, 1.814, 12.521], [7.887, 9.439, 22.88], [2.498, 2.507, 20.614], [0.223, 4.187, 24.893], [9.298, 0.688, 23.361], [6.628, 9.44, 24.461], [7.658, 7.444, 17.9], [8.764, 9.69, 19.002], [1.374, 5.936, 24.463], [6.687, 0.845, 20.796], [5.146, 0.621, 19.474], [10.275, 7.856, 17.307], [1.247, 2.072, 18.89], [9.165, 2.147, 19.177], [10.426, 0.053, 17.417], [5.306, 8.734, 16.946], [0.841, 0.182, 15.946], [9.117, 3.036, 16.775], [5.692, 8.221, 14.264], [4.07, 0.294, 14.566], [0.146, 3.122, 14.7], [8.782, 8.641, 17.534], [1.7, 9.256, 15.629], [5.885, 6.016, 19.476], [1.023, 9.322, 19.566], [9.822, 5.387, 18.719], [1.396, 0.826, 21.095], [1.62, 6.313, 16.635], [2.32, 3.243, 11.8], [4.902, 6.32, 14.187], [8.248, 9.405, 16.102], [0.212, 5.821, 12.032], [2.757, 9.526, 12.664], [4.028, 2.377, 19.238], [4.894, 7.663, 18.78], [8.389, 5.042, 11.327], [3.735, 9.707, 19.078], [5.807, 10.017, 15.488]]}, "structure_after_r2SCAN": {"cell_angstrom": [10.5, 10.5, 30.0], "elements": "O Si O O Si O O O O O O O Si Si O O Si Si O O Si O O O O O O Si Si O Si Si O Si Si Si O Si O O O Si Si O O O O O Si Si O O Si Si O O O O O O Si O O O O Si O O O O Si O O O O Hf O O Hf O O O O O O O Hf O O O O O O Hf O O O O Hf O O O Hf Hf O O Hf Hf O O O O O O O O Hf O Hf O Hf Hf O Hf O Hf O Hf O Hf Hf O Hf O O Hf O Hf Hf O O Hf O Hf O O O O O Tc O O O Ce Tc O O O O O Ce Ce Ce O O O O Ce O O Ce", "tags": "111010100010011100000100100111111011000101011111000100100001010010110010122222112211112221212122112212111122211111121222122221212111212122211211111111111111111111111111111", "positions_angstrom": [[4.998, 4.355, 10.052], [1.877, 8.103, 11.844], [-0.194, 3.056, 11.862], [10.174, 3.996, 5.103], [0.916, 5.828, 13.236], [6.128, 1.006, 5.581], [5.32, 1.474, 9.786], [4.032, 7.667, 8.205], [0.287, 7.834, 7.419], [8.171, 8.088, 7.769], [5.94, 4.565, 14.623], [9.475, 1.37, 5.494], [5.433, 10.312, 6.476], [3.503, 4.074, 9.394], [9.754, 8.387, 9.736], [8.891, 10.03, 11.51], [9.619, 8.668, 8.169], [2.504, 10.096, 6.737], [2.319, 4.42, 5.482], [2.261, 8.677, 5.935], [0.765, 8.012, 5.875], [6.935, 6.906, 9.843], [1.303, 0.606, 6.364], [10.314, 9.224, 5.264], [8.315, 7.483, 11.907], [5.412, 8.695, 6.158], [7.575, 3.194, 5.405], [5.298, 4.394, 11.652], [2.854, 0.358, 13.084], [3.958, 4.45, 12.572], [4.93, 0.388, 10.897], [7.79, 0.696, 11.472], [10.256, 4.145, 9.659], [4.936, 7.294, 6.9], [7.407, 6.315, 11.266], [9.764, 4.412, 11.164], [6.409, 2.52, 7.708], [6.594, 1.3, 8.769], [6.242, 6.45, 7.348], [2.967, 2.592, 9.846], [8.523, 5.543, 8.327], [9.402, 8.543, 11.306], [10.264, 0.127, 6.148], [7.82, 1.227, 9.863], [6.169, 3.158, 12.176], [1.371, 4.339, 13.776], [3.874, 1.034, 11.972], [6.303, 0.043, 11.712], [9.132, 2.937, 5.812], [0.816, 5.0, 5.736], [6.099, 10.469, 7.958], [2.35, 7.967, 10.298], [6.217, 2.586, 6.082], [9.75, 4.507, 8.201], [2.205, 6.79, 12.793], [9.269, 3.171, 7.416], [0.504, 5.069, 7.334], [4.152, 6.164, 6.024], [0.719, 6.55, 5.171], [4.387, 9.53, 10.197], [3.755, 4.588, 6.254], [2.473, 4.923, 10.311], [2.544, 9.824, 8.329], [3.454, 4.271, 7.818], [0.291, 8.293, 12.051], [7.463, 6.754, 8.34], [6.052, 5.84, 12.027], [1.63, 1.434, 13.093], [3.888, 0.28, 6.334], [4.923, 3.544, 5.756], [3.34, 8.73, 9.251], [9.679, 10.195, 7.611], [5.33, -0.063, 17.25], [1.616, 1.398, 22.315], [9.39, 1.39, 22.51], [3.02, 6.639, 22.805], [1.648, -0.359, 24.266], [6.9, -0.358, 24.266], [9.41, 2.644, 17.64], [0.135, 6.402, 14.508], [9.384, 4.886, 22.514], [6.894, 3.141, 24.281], [-0.012, 5.933, 20.122], [2.287, 4.737, 18.233], [4.743, 2.96, 16.798], [2.913, 5.804, 15.841], [8.267, 3.137, 22.805], [1.644, 3.138, 24.276], [-0.79, -0.365, 24.325], [8.754, 3.832, 14.027], [1.608, 4.884, 22.318], [6.143, 1.243, 14.964], [6.858, 4.884, 22.32], [6.262, 1.715, 16.963], [6.867, 1.4, 22.32], [9.391, 8.385, 22.506], [2.924, -0.408, 20.662], [2.639, 6.679, 20.556], [0.358, 1.389, 23.898], [6.897, 6.637, 24.271], [0.297, 3.261, 19.925], [4.456, 6.644, 24.335], [6.924, 2.918, 13.998], [-0.902, -0.47, 19.007], [9.9, -0.271, 14.13], [0.16, 3.331, 16.222], [3.02, 3.141, 22.805], [5.609, 1.392, 23.902], [4.137, 8.389, 22.513], [1.058, 0.879, 15.829], [8.19, -0.428, 20.612], [8.094, 3.08, 20.706], [7.866, 6.671, 20.589], [2.867, 3.172, 20.596], [5.237, 8.086, 19.176], [-0.794, 6.638, 24.33], [3.959, 3.275, 18.541], [4.46, -0.359, 24.328], [8.272, 6.635, 22.802], [4.453, 3.141, 24.334], [6.816, 8.44, 20.247], [3.026, -0.358, 22.801], [1.645, 6.637, 24.272], [5.604, 4.89, 23.905], [4.141, 1.393, 22.512], [7.0, 1.404, 20.219], [4.134, 4.892, 22.519], [1.612, 8.482, 20.156], [1.615, 8.388, 22.317], [1.621, 4.867, 20.183], [8.826, 4.923, 20.098], [5.622, 2.206, 19.084], [0.357, 8.385, 23.897], [8.157, 1.602, 12.769], [6.867, 8.388, 22.318], [1.444, 1.524, 20.072], [-0.797, 3.136, 24.331], [8.277, -0.363, 22.8], [5.607, 8.389, 23.899], [6.938, 6.326, 17.324], [7.884, 8.645, 18.42], [0.353, 4.885, 23.902], [5.712, -0.224, 20.273], [4.159, -0.389, 18.968], [9.546, 6.803, 16.873], [0.151, 1.171, 18.417], [7.992, 1.163, 18.448], [9.595, -0.832, 16.826], [4.899, 7.603, 16.098], [0.274, -0.597, 15.556], [8.068, 2.377, 16.167], [5.024, 8.074, 13.575], [3.524, 0.112, 14.513], [-0.361, 2.373, 14.004], [8.03, 7.544, 16.986], [1.36, 8.633, 15.426], [4.848, 5.038, 18.859], [0.099, 8.355, 18.932], [8.754, 4.385, 18.245], [0.423, -0.212, 20.504], [0.958, 5.303, 16.181], [2.198, 3.259, 11.69], [4.574, 6.113, 14.272], [7.559, 8.287, 15.519], [0.123, 5.608, 11.839], [2.504, 9.422, 12.471], [2.98, 1.342, 18.698], [4.048, 6.693, 17.967], [8.239, 4.92, 11.145], [2.824, 8.652, 18.476], [5.294, 9.512, 15.002]]}, "run_times": ["melt and quench of 2 cells with the learned potential PET-MAD, 64 runs (171 atoms): 2,659 to 7,281 s each on 4 vCPUs (AMD EPYC, Intel Xeon).", "r²SCAN relaxation, 127 runs (171 atoms): 703 to 15,956 s each on 16 vCPUs (AMD EPYC, Intel Xeon).", "HSE06 single point, 4 runs (171 atoms): 905 to 3,491 s each on 16 vCPUs (AMD EPYC, Intel Xeon).", "r²SCAN relaxation, with no result as it passed its time limit: 21,604 s on 16 vCPUs (AMD EPYC)."]}